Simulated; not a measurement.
{"formula": "Hf3VIn2C2", "space_group": "P3m1", "property": "a calculation that gave no result", "of": {"calculation": "magnetocrystalline anisotropy", "settings": {"functional": "r2SCAN", "self-consistent": false}}, "method": {"name": "magnetocrystalline anisotropy, for the crystal as relaxed in r²SCAN", "program": "dft"}, "notes": ["The remaining notes are on the crystal's structure and ground state.", "r²SCAN can give a metal moments that are too large, or that the real one lacks, and can choose the wrong order."], "caution": "The crystal's structure or ground state is in some doubt; see the notes after the results.", "structure": {"cell": {"a": 3.265, "c": 14.426}, "sites": [["Hf", "1a", 0, 0, 0], ["Hf", "1a", 0, 0, 0.3467], ["Hf", "1b", "1/3", "2/3", 0.5177], ["V", "1b", "1/3", "2/3", 0.8488], ["In", "1a", 0, 0, 0.691], ["In", "1b", "1/3", "2/3", 0.1738], ["C", "1c", "2/3", "1/3", 0.4316], ["C", "1c", "2/3", "1/3", 0.9163]], "relaxed_in": "r²SCAN", "starting_structure": "a calculated one from the Open Quantum Materials Database"}, "ground_state": {"method": "r²SCAN", "program": "dft", "energy_above_hull_meV_per_atom": 45, "magnetic_order": "antiferromagnetic"}, "notes_on_the_results": {"notes": ["The anisotropy is not settled, since the spins' response to spin–orbit coupling comes out unstable. An unstable response may be the method's fault, or the calculated collinear order may be no minimum.", "The remaining notes are on the crystal's structure and ground state.", "In its magnetic order, a distortion shifts atoms by up to 0.01 Å, which is averaged out in the structure that is given."]}, "run_times": {"this_calculation": ["r²SCAN single point with force-theorem magnetic anisotropy, stopped by an error, 3 runs (16 atoms, 144 k-points, spin-polarised): 3.2 to 6.3 min each on 16 vCPUs (AMD EPYC), summing to 13 min."]}}